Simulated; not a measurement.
{"formula": "Hf4GaSnC2", "space_group": "P-6m2", "property": "orbital make-up of the electronic states", "method": {"name": "r²SCAN, with Löwdin's projections of the states", "program": "our DFT code", "known_error": "In our tests on 61 crystals, our DFT code and VASP agreed within 0.05 eV on a centre and 1 point on a share nine times in ten, but another choice of orbitals often changes a share by 10 to 60% of itself, and typically moves a centre by 0.1 eV, or by 0.3 for an early metal's d and 0.7 for a metal's p."}, "notes": ["Our DFT code projects the states on free atoms' orbitals, made orthogonal by Löwdin's method, and our own script averages over energy, so counts and shares are approximate.", "A shell's centre is the mean energy of the middle 80% of its filled states, over all its element's atoms, and its marks are the means around their 10% and 90% points. Its count includes its share of the bonds, so a formally empty shell has one too.", "Energies are from the Fermi level, and states are counted down to −17 eV. A shell may have gaps between its marks, so its centre is a mean and needn't be a level. Weight in a distant band can pull a mark far out, and the centre too.", "Densities of states are of both spins, and are converged to about 5%, except beside narrow peaks and in dips. Those at the Fermi level are averaged over about 0.1 eV, so beside a steep edge they take in its tail.", "The rest of the states lies in shells that aren't named, such as most elements' outer s, or in no orbital, as between the atoms. Most metals' empty p shells aren't projected on, so their neighbours' counts and shares take in part of that weight.", "These states are calculated without spin–orbit coupling, which would split Hf 5d and Sn 5p."], "structure": {"cell": {"a": 3.308, "c": 14.142}, "sites": [["Hf", "2g", 0, 0, 0.3309], ["Hf", "2h", "1/3", "2/3", 0.1566], ["Ga", "1a", 0, 0, 0], ["Sn", "1d", "1/3", "2/3", 0.5], ["C", "2i", "2/3", "1/3", 0.244]], "relaxed_in": "r²SCAN", "starting_structure": "a calculated one from the Open Quantum Materials Database"}, "values": {"filled_shells": {"Hf 5d": {"electrons_per_atom": 2.9, "centre_eV": -3.08, "lower_mark_eV": null, "upper_mark_eV": -0.7}, "Ga 4s": {"electrons_per_atom": 1.2, "centre_eV": -6.04, "lower_mark_eV": -8.2, "upper_mark_eV": -3.0}, "Ga 4p": {"electrons_per_atom": 2.2, "centre_eV": -2.29, "lower_mark_eV": -6.6, "upper_mark_eV": -0.9}, "Sn 5s": {"electrons_per_atom": 1.4, "centre_eV": -7.89, "lower_mark_eV": -10.4, "upper_mark_eV": -3.6}, "Sn 5p": {"electrons_per_atom": 2.7, "centre_eV": -3.43, "lower_mark_eV": null, "upper_mark_eV": -1.5}, "C 2p": {"electrons_per_atom": 3.3, "centre_eV": -3.76, "lower_mark_eV": -5.4, "upper_mark_eV": -2.6}}, "states_at_the_fermi_level_per_eV_per_atom": 0.26, "mean_states_per_eV_per_atom_in_ranges_from_the_fermi_level": {"−1.5 to 0 eV": 0.36, "−0.3 to 0 eV": 0.26, "0 to 0.3 eV": 0.3, "0 to 1.5 eV": 0.38}, "shares_at_the_fermi_level_percent": {"Hf 5d": 75, "Ga 4p": 8, "Sn 5p": 7, "C 2p": 3, "Ga 4s": 1, "Sn 5s": 1, "the rest": 5}, "states_at_the_fermi_level_per_eV_per_atom_of_its_element": {"Hf 5d": 0.39, "Ga 4s": 0.018, "Ga 4p": 0.17, "Sn 5s": 0.017, "Sn 5p": 0.16, "C 2p": 0.035}}, "ground_state": {"method": "r²SCAN", "program": "our DFT code", "energy_above_hull_meV_per_atom": 17, "magnetic_order": "none"}, "notes_on_the_results": {"notes": ["Part of Hf 5d lies far down, among the s bands, which pull its lower mark down to −8.4 eV, so that isn't given as a value.", "Part of Sn 5p lies far down, among the s bands, which pull its lower mark down to −7.7 eV, so that isn't given as a value.", "Within 1.5 eV of the Fermi level the density of states, per eV and atom and averaged over about 0.1 eV, is highest (0.78) at the lower end of that range. Within 1.5 eV of the Fermi level it is lowest (0.25) at −0.10 eV."]}, "run_times": {"this_property": ["Our DFT code, r²SCAN single point with density of states (8 atoms, 432 k-points, 2,645-point k-mesh for the density of states): 79 s on 4 vCPUs (AMD EPYC)."]}}